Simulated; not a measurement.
{"formula": "Ba3YTe4", "space_group": "P2/c", "property": "relaxed structure and formation energy", "method": {"name": "r²SCAN+rVV10", "program": "dft"}, "notes": ["A learned potential took the relaxation's first steps, and DFT finished it. No distortion of lower symmetry was looked for, except any that an order of spins or orbitals brings, so the crystal may be unstable against one.", "The values with spin–orbit coupling rest on a further run, with no atom moved. All the others leave it out.", "The hull is built from a list of measured and predicted phases of these elements, in the same method. Most of those were relaxed by a learned potential and then loosely by DFT, which in a few left the potential's cell as it was.", "In our tests the cohesive energies of 22 transition metals missed by 0.4 eV per atom on average, and a compound carries its elements' errors in proportion.", "The states at the Fermi level are averaged over about 0.1 eV.", "A label such as Ba1 counts that element's sites, in the structure's order.", "The formation energy is relative to bcc Ba, hcp Y (ferromagnetic in r²SCAN+rVV10, unlike the real metal; the moments lower that metal by about 40 meV per Y atom) and trigonal Te.", "Our list of phases has no other structure of this formula, so none was compared."], "values": {"formation_energy_eV_per_atom": -1.932, "energy_above_hull_meV_per_atom": 47, "cohesive_energy_eV_per_atom": 4.56, "band_gap_eV": 0.0, "states_at_fermi_level_per_eV_per_atom": 0.34, "unenhanced_sommerfeld_coefficient_mJ_per_K2_per_mol_of_atoms": 0.8, "density_g_per_cm3": 5.42, "volume_Å3_per_atom": 38.7, "magnetic_order": "none", "formation_energy_with_spin_orbit_eV_per_atom": -1.926, "band_gap_with_spin_orbit_eV": 0.0, "states_at_fermi_level_with_spin_orbit_per_eV_per_atom": 0.34, "dimensions_of_bonding": 3, "is_polar": false, "nearest_neighbours_Å": {"Y–Te": 3.18, "Ba–Te": 3.38}, "neighbours": {"Ba1": "6 Te (2 at 3.38, 2 at 3.39 and 2 at 3.59 Å) [BaTe₆ octahedron, angles 83 to 97°]", "Ba2": "6 Te (2 at 3.38, 2 at 3.57 and 2 at 3.61 Å) [BaTe₆ octahedron, angles 82 to 94°]", "Ba3": "6 Te (2 at 3.39 and 4 at 3.41 Å) [BaTe₆ octahedron, angles 82 to 97°]", "Y": "6 Te (2 at 3.18 and 4 at 3.19 Å) [YTe₆ octahedron, angles 84 to 93°]", "Te1": "1 Y at 3.18 Å and 5 Ba at 3.38 to 3.61 Å", "Te2": "2 Y at 3.19 Å and 4 Ba at 3.38 to 3.59 Å"}, "lowest_mixture_of_other_formulas": [{"formula": "BaTe", "space_group": "Fm-3m", "share_of_atoms": 0.75, "formation_energy_eV_per_atom": -2.114, "structure_is_from": "the Materials Project"}, {"formula": "YTe", "space_group": "P6_3/mmc", "share_of_atoms": 0.25, "formation_energy_eV_per_atom": -1.578, "structure_is_by_analogy": true}], "energy_above_that_mixture_meV_per_atom": 47}, "structure": {"cell": {"a": 8.346, "b": 9.587, "c": 8.215, "beta": 109.61}, "sites": [["Ba", "2e", 0, 0.123, 0.25], ["Ba", "2e", 0, 0.625, 0.25], ["Ba", "2f", 0.5, 0.3748, 0.25], ["Y", "2f", 0.5, 0.8782, 0.25], ["Te", "4g", 0.2643, 0.3572, 0.5169], ["Te", "4g", 0.2777, 0.1118, 0.9984]], "relaxed_in": "r²SCAN+rVV10", "before_relaxation": {"source": "a calculated one from the Alexandria database", "space_group": "P2/c", "cell": {"a": 8.417, "b": 9.67, "c": 8.295, "beta": 109.64}, "sites": [["Ba", "2e", 0, 0.1229, 0.25], ["Ba", "2e", 0, 0.6247, 0.25], ["Ba", "2f", 0.5, 0.3749, 0.25], ["Y", "2f", 0.5, 0.878, 0.25], ["Te", "4g", 0.2649, 0.3565, 0.5174], ["Te", "4g", 0.2789, 0.1113, 0.9981]]}}, "notes_on_the_results": {"notes": ["Through its 6 Te, Ba1 shares edges with 8 Ba and 4 Y, and corners with 4 Ba (Ba–Te–Ba 171 to 173°) and 2 Y. Through its 6 Te, Ba2 shares edges with 10 Ba and 2 Y, and corners with 2 Ba (Ba–Te–Ba 172°) and 4 Y. Through its 6 Te, Ba3 shares edges with 8 Ba and 4 Y, and corners with 6 Ba (Ba–Te–Ba 171 to 173°). Through its 6 Te, Y shares edges with 10 Ba and 2 Y, and corners with 6 Ba.", "The YTe in the mixture lies 35 meV per atom below a measured form, which is in space group Fm-3m (COD 9008769).", "No lower state came from starting with parallel or opposed spins."], "on_the_method": {"known_error": "On compounds with a large volume per atom in our tests, it missed measured formation enthalpies by 0.06 eV per atom and volumes by 1.7% on average. Its competing phases and elements may have used any of our builds. Put on one zero, their energies agreed within 0.13 meV per atom in nine of ten, but about one magnetic run in fifty ended in another state."}}, "run_times": {"relaxation_and_ground_state": ["The learned potential PET-MAD, first guess at the structure, which DFT may not use (16 atoms): 10 s on 4 vCPUs (Intel Xeon).", "r²SCAN+rVV10 single point, 12 runs: from 6 s (16 atoms, 60 k-points, light settings) to 61 s (16 atoms, 60 k-points, spin-polarised, light settings) on 16 vCPUs, summing to 5.5 min.", "r²SCAN+rVV10 relaxation, 2 runs (16 atoms): 16 s (60 k-points, 5 steps) and 34 s (144 k-points, 2 steps) on 16 vCPUs.", "r²SCAN+rVV10 single point with band energies (16 atoms, 72 k-points, bands at 147 k-points): 37 s on 16 vCPUs (AMD EPYC).", "r²SCAN+rVV10 single point with density of states (16 atoms, 36 k-points, 288-point k-mesh for the density of states): 44 s on 16 vCPUs (Intel Xeon).", "r²SCAN+rVV10+SOC single point with density of states (16 atoms, 36 k-points, 288-point k-mesh for the density of states): 68 s on 16 vCPUs (AMD EPYC).", "Together these used 2.4 vCPU-hours."]}}